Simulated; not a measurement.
{"formula": "Tl2TeI6", "space_group": "P2_1/c", "property": "relaxed structure and ground state", "method": {"name": "RPBE", "program": "dft", "in_general": "The crystal is relaxed with density functional theory in a plane-wave PAW code, using RPBE, a GGA functional, with spin. DFT starts from a learned potential's guess (PET-MAD or PET-OMat) where that lies near the starting structure, and from the starting structure too where the guess goes far. A few collinear magnetic orders are tried wherever a moment survives, and the relaxation keeps the starting symmetry unless such an order lowers it. All this is at 0 K, for perfectly ordered crystals, without zero-point energy, spin–orbit coupling, a Hubbard U or long-range dispersion forces.", "caveats": ["Spin–orbit coupling, which is left out, may narrow this gap. In our tests on 202 insulators with thallium, pooled over methods from PBE and r²SCAN to hybrids and G₀W₀, it took 0.15 eV off the gap in the median, and up to 1.0."]}, "structure": {"cell": {"a": 8.42, "b": 9.801, "c": 15.095, "beta": 124.4}, "sites": [["Tl", "4e", 0.3047, 0.1201, 0.7999], ["Te", "2a", 0, 0, 0], ["I", "4e", 0.1438, 0.0213, 0.2331], ["I", "4e", 0.2211, 0.7387, 0.0464], ["I", "4e", 0.3417, 0.1652, 0.0465]], "relaxed_in": "RPBE", "starting_structure": "a measured one from the Crystallography Open Database", "before_relaxation": {"space_group": "P2_1/c", "cell": {"a": 7.765, "b": 8.174, "c": 13.756, "beta": 124.2}, "sites": [["Tl", "4e", 0.2902, 0.0815, 0.7551], ["Te", "2a", 0, 0, 0], ["I", "4e", 0.1817, 0.0024, 0.2526], ["I", "4e", 0.2366, 0.7084, 0.025], ["I", "4e", 0.3555, 0.1926, 0.0439]]}}, "values": {"volume_Å3_per_atom": 57.1, "density_g_per_cm3": 4.19, "formation_energy_eV_per_atom": -0.417, "band_gap_eV": 1.9, "least_direct_gap_eV": 1.94, "magnetic_order": "none"}, "measured": ["Measured at an unlisted temperature: a = 7.765 Å, b = 8.174 Å, c = 13.756 Å and β = 124.20° (Journal of Alloys and Compounds 367, 115, 2004; COD 1533514). The relaxed volume is 42.3% larger. In the measured cell, the relaxed fractional coordinates put the farthest atom 0.64 Å from its measured place. One Te atom's 6 nearest I in the measured crystal lie at a mean of 2.92 Å, and in the relaxed one the same atoms lie at a mean of 3.01 Å. Either the calculation or the measurement may be at fault, since published coordinates are often much less sure than the cell."], "notes_on_the_results": {"notes": ["Relaxed Tl₂TeI₆: space group P2_1/c, 18 atoms in the primitive cell, 57.10 Å³ per atom, 4.19 g/cm³", "Neighbours: Tl has 5 I at 3.57 to 3.78 Å [1 more I at 4.53 Å]. Te has 6 I (4 at 3.01 and 2 at 3.02 Å) [TeI₆ octahedron]. I1 has 1 Te at 3.01 Å and 2 Tl at 3.70 and 3.78 Å. I2 has 1 Te at 3.01 Å and 1 Tl at 3.57 Å (Te–I–Tl 98°). I3 has 1 Te at 3.02 Å and 2 Tl at 3.58 and 3.78 Å.", "DFT ends in this structure both from the starting structure and from a learned potential's guess.", "Formation energy: −0.417 eV per atom, from hcp Tl (space group P6_3/mmc), trigonal Te (space group P3_121) and solid I₂ (space group Cmce).", "Magnetism: no moments survive from a start with parallel spins.", "Band gap (RPBE): 1.90 eV, indirect, from Γ to the zone-boundary point k = (0, 0.5, 0.5). The least direct gap is 1.94 eV, at the zone-boundary point k = (0, 0.5, 0.5). Spin–orbit coupling, which is left out, may narrow this gap. In our tests on 202 insulators with thallium, pooled over methods from PBE and r²SCAN to hybrids and G₀W₀, it took 0.15 eV off the gap in the median, and up to 1.0. Here k is in the reciprocal axes of the conventional cell."]}, "run_times": {"this_calculation": ["RPBE single point, 2 runs (18 atoms, spin-polarised): 36 s (12 k-points) and 45 s (18 k-points) on 4 vCPUs (AMD EPYC).", "RPBE relaxation, 3 runs (18 atoms): from 24 s (8 k-points, 2 steps) to 2.8 min (12 k-points, 15 steps) on 4 vCPUs (AMD EPYC), summing to 4.4 min.", "RPBE relaxation, 3 runs (18 atoms): from 16 s (12 k-points, 8 steps) to 45 s (12 k-points, 2 steps) on 16 vCPUs, summing to 1.7 min.", "RPBE single point with band energies, 2 runs (18 atoms, 12 k-points): 18 s (bands at 50 k-points) and 21 s (bands at 21 k-points) on 16 vCPUs (Intel Xeon).", "Together these used 60 vCPU-minutes."]}}